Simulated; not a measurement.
{"formula": "Tl3La2NpTe6", "space_group": "C2/m", "property": "refractive index and optical absorption", "method": {"name": "r²SCAN+rVV10 by independent particles, moved to HSE06's gap, without excitons, local fields, phonons or spin–orbit coupling", "program": "dft", "known_error": "We have no test on magnets, and in our tests on 54 other crystals with direct gaps over 1.2 eV, it missed the refractive index measured below the gap by 3% on average."}, "notes": ["Spin–orbit coupling, which is left out, splits a partly filled f shell, and may change the gap and this spectrum markedly.", "The onsets share the error of HSE06's gap. We have no test on such magnets, and in our tests on four magnetic dioxides of actinides HSE06 missed the measured gap by 0.3 eV on average.", "The remaining notes are on the crystal's structure and ground state.", "A partly filled 5f shell has several states in r²SCAN, and a calculation can end in one that is up to 0.1 eV per atom above the lowest, with another gap and another ranking of the magnetic orders.", "The ground state's moments on neptunium are the spins alone, without the orbital moments that spin–orbit coupling brings. The real moments on neptunium, and their order, may be quite different, or they may vanish.", "With moments on an open 5f shell, the gap in r²SCAN+rVV10 was typically one to two thirds of HSE06's in our tests, both without spin–orbit coupling, which may narrow them.", "With spin–orbit coupling a gap in r²SCAN+rVV10 is usually too narrow, so it needn't be nearer the real one than the gap without.", "r²SCAN+rVV10 can choose the wrong magnetic order, or give one to a crystal that really has none."], "caution": "Some of these results are doubtful; see the notes after them.", "values": {"refractive_index_at_long_wavelengths": 3.03, "electronic_permittivity": 9.17, "refractive_index_at_589_nm": 3.53, "refractive_index_at_589_nm_by_polarisation": {"along b": 3.53, "perpendicular to the bc plane": 3.52, "along c": 3.54}, "birefringence_at_long_wavelengths": 0.074, "birefringence_at_589_nm": 0.018, "abbe_number": null, "onset_of_direct_absorption_at_1_per_μm_eV": 1.74, "onset_above_band_gap_eV": 0.42, "onset_of_direct_absorption_at_10_per_μm_eV": 2.22, "direct_absorption_at_589_nm_per_μm": 8.7, "efficiency_of_an_ideal_solar_cell_0.5_μm_thick_by_direct_absorption_percent": 20.8}, "structure": {"cell": {"a": 7.969, "b": 13.801, "c": 8.458, "beta": 108.3}, "sites": [["Tl", "2a", 0, 0, 0], ["Tl", "4g", 0, 0.3322, 0], ["La", "4h", 0, 0.1665, 0.5], ["Np", "2d", 0, 0.5, 0.5], ["Te", "4i", 0.247, 0, 0.7248], ["Te", "8j", 0.2384, 0.3359, 0.7232]], "relaxed_in": "r²SCAN+rVV10", "starting_structure": "a calculated one from the Alexandria database"}, "ground_state": {"method": "r²SCAN+rVV10", "program": "dft", "energy_above_hull_meV_per_atom": 1, "magnetic_order": "antiferromagnetic", "kind_of_order_is_decided_in_this_method": false}, "notes_on_the_results": {"notes": ["Every transition is moved up by 0.09 eV, which makes the least direct gap 1.33 eV, as in HSE06. That is also its band gap, to within 0.02 eV.", "The transition across r²SCAN+rVV10's least direct gap is forbidden or nearly so: its Kane energy 2|p|²/m is under 0.01 eV. The first transition at that point whose mean Kane energy is 1 eV or more lies 1.10 eV higher.", "Direct absorption that is under 1 per μm, but can still matter in a thick piece, begins at the least direct gap of 1.33 eV.", "Some polarisation reaches 1 per μm at 1.66 eV, and at 2.02 eV all of them do, a spread of 0.36 eV. The first polarisation lies along b and the last perpendicular to the ab plane, 90° apart.", "Up to 8 eV, the mean ε₂, smoothed by 0.1 eV, has a peak of 17 at 4.5 eV.", "Light of 589 nm lies above the direct gap, so the index there is the real part of a complex one, which we haven't tested and which can change fast with the wavelength. The mean index rises by 0.0580 from 656 to 486 nm, for an Abbe number of 43.5, which doesn't count, since the crystal absorbs at or near those wavelengths.", "Sunlight (AM1.5G) offers 35.4 mA/cm² above the band gap of 1.32 eV, of which a film 500 nm thick on a mirror, with no reflection at its front, absorbs 22.3. With only the radiative loss of a perfect absorber with that gap, a film's efficiency would be 20.8%.", "In a magnet one shift for all transitions is crude, and those within an ion's own shell, which colour many such crystals, are missing. With Tl and Np, spin–orbit coupling could lower the edge by anything from almost nothing to about 1.2 eV, and no value from this spectrum is corrected for that. If p, d or f levels of Tl, Np and Te form a band edge, spin–orbit coupling mixes them, which can brighten a weak or forbidden transition, though not one that parity forbids, and can shrink the spread between polarisations. r²SCAN+rVV10 misplaces the f levels of La and Np, so the transitions from or to them are unreliable.", "The remaining notes are on the crystal's structure and ground state.", "The magnetic order is undecided, since the lowest states are too close to rank with confidence. The spins lie 8.0 Å or more apart and hardly couple, so they would be paramagnetic at all but the lowest temperatures.", "The gap depends on the order: in r²SCAN+rVV10 and on the same k-points, another state, with a net moment of 4.0 μB per formula unit, has a gap that is 0.07 eV narrower.", "The ground state's band edges weren't searched for again with spin–orbit coupling, so its gap with that may be too wide."]}, "run_times": {"this_property": ["HSE06 single point with band energies, 2 runs (24 atoms, 8 k-points, bands at 3 k-points, spin-polarised): 49 to 65 min each on 32 vCPUs (Intel Xeon).", "PBEsol+U single point, 2 runs (24 atoms, 4 k-points, spin-polarised): 42 to 84 s each on 4 vCPUs (Intel Xeon).", "PBEsol+U search for the lowest filling of the orbitals (24 atoms, 4 k-points, spin-polarised, light settings): 4.0 min on 4 vCPUs (Intel Xeon).", "r²SCAN+rVV10 single point with independent-particle optics (24 atoms, 48 k-points, 221 empty bands, k·p interpolation between the k-points, spin-polarised): 93 min on 32 vCPUs (AMD EPYC).", "r²SCAN+rVV10 single point with independent-particle optics (24 atoms, 48 k-points, 1 k-point for the optics, 113 empty bands, spin-polarised): 24 min on 16 vCPUs (Intel Xeon).", "Together these used 117 vCPU-hours."]}}